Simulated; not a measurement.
{"formula": "Cs2SrCaI6", "space_group": "Fm-3m", "property": "refractive index and optical absorption", "method": {"name": "r²SCAN+rVV10 by independent particles, moved to HSE06's gap, without excitons, local fields, phonons or spin–orbit coupling", "program": "dft", "known_error": "In our tests on 54 crystals with direct gaps over 1.2 eV, it missed the refractive index measured below the gap by 3% on average, while Abbe numbers were about a quarter too high, and absorption near the edge was often only half the measured."}, "notes": ["If p, d or f levels of I form a band edge, spin–orbit coupling mixes them, which can brighten a weak or forbidden transition, though not one that parity forbids.", "The onsets rest on HSE06's gap, which is too narrow in such halides, and leave out excitons, which lower a real edge and so take back part of that error. In our tests on five, that gap lay from 1.5 eV under the measured edge of absorption to 0.3 above it.", "The remaining notes are on the crystal's structure and ground state.", "The gap of a halide in r²SCAN+rVV10 is typically 25 to 35% too narrow, by our tests.", "With spin–orbit coupling a gap in r²SCAN+rVV10 is usually too narrow, so it needn't be nearer the real one than the gap without."], "caution": "Some of these results are doubtful; see the notes after them.", "structure": {"cell": {"a": 12.461}, "sites": [["Cs", "8c", 0.25, 0.25, 0.25], ["Sr", "4a", 0, 0, 0], ["Ca", "4b", 0.5, 0.5, 0.5], ["I", "24e", 0.2549, 0, 0]], "relaxed_in": "r²SCAN+rVV10", "starting_structure": "a calculated one from the Alexandria database"}, "values": {"refractive_index_at_long_wavelengths": 1.82, "electronic_permittivity": 3.33, "refractive_index_at_589_nm": 1.87, "abbe_number": 23, "onset_of_direct_absorption_at_1_per_μm_eV": 5.01, "onset_above_band_gap_eV": 0.28, "onset_of_direct_absorption_at_10_per_μm_eV": 5.22, "direct_absorption_at_589_nm_per_μm": 0, "efficiency_of_an_ideal_solar_cell_0.5_μm_thick_by_direct_absorption_percent": 0.0}, "ground_state": {"method": "r²SCAN+rVV10", "program": "dft", "energy_above_hull_meV_per_atom": 43, "magnetic_order": "none"}, "notes_on_the_results": {"notes": ["Every transition is moved up by 0.42 eV, which makes the least direct gap 4.73 eV, as in HSE06. That is also its band gap.", "The transition across r²SCAN+rVV10's least direct gap, at Γ, is forbidden or nearly so: its Kane energy 2|p|²/m is under 0.01 eV. The first transition at that point whose mean Kane energy is 1 eV or more lies 0.28 eV higher.", "Up to 12 eV, the mean ε₂, smoothed by 0.1 eV, has peaks of 5.9 at 6.2 eV and 6.2 at 7.9 eV.", "Spin–orbit coupling, which is left out, narrows the least direct gap by 0.23 eV, and may move the onsets by as much."]}, "run_times": {"this_property": ["HSE06 single point with band energies (10 atoms, 16 k-points, bands at 2 k-points): 8 s on 16 vCPUs (AMD EPYC).", "r²SCAN+rVV10 single point with independent-particle optics (10 atoms, 4×4×4 k-mesh, 159 bands, k·p interpolation between the k-points): 75 s on 4 vCPUs (Intel Xeon).", "r²SCAN+rVV10 single point with independent-particle optics (10 atoms, 4×4×4 k-mesh, 1 k-point for the optics, 45 empty bands): 30 s on 4 vCPUs (AMD EPYC).", "Together these used 9.1 vCPU-minutes."]}}